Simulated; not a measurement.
{"formula": "NaCoIO6", "space_group": "P312", "property": "refractive index and optical absorption", "method": {"name": "r²SCAN by independent particles, moved to HSE06's gap, without excitons, local fields, phonons or spin–orbit coupling", "program": "dft", "known_error": "We have no test on magnets, and in our tests on 54 other crystals with direct gaps over 1.2 eV, it missed the refractive index measured below the gap by 3% on average."}, "notes": ["The onsets share the error of HSE06's gap. In our tests on 44 magnetic insulators of 3d metals, HSE06 missed the measured gap, mostly an edge of absorption, by 0.7 eV on average, and was usually too wide.", "The remaining notes are on the crystal's structure and ground state.", "r²SCAN can choose the wrong magnetic order, or give one to a crystal that really has none."], "caution": "Some of these results are doubtful; see the notes after them.", "values": {"refractive_index_at_long_wavelengths": 2.05, "electronic_permittivity": 4.21, "refractive_index_at_589_nm": 2.14, "refractive_index_at_589_nm_by_polarisation": {"across c": 2.24, "along c": 1.93}, "birefringence_at_long_wavelengths": 0.274, "birefringence_at_589_nm": 0.339, "abbe_number": 13, "onset_of_direct_absorption_at_1_per_μm_eV": 2.97, "onset_above_band_gap_eV": 0.02, "onset_of_direct_absorption_at_10_per_μm_eV": 3.42, "direct_absorption_at_589_nm_per_μm": 0, "efficiency_of_an_ideal_solar_cell_0.5_μm_thick_by_direct_absorption_percent": 4.7}, "structure": {"cell": {"a": 4.952, "c": 5.182}, "sites": [["Na", "1a", 0, 0, 0], ["Co", "1d", "1/3", "2/3", 0.5], ["I", "1f", "2/3", "1/3", 0.5], ["O", "6l", 0.0039, 0.3769, 0.7031]], "relaxed_in": "r²SCAN", "starting_structure": "a calculated one from the Alexandria database"}, "ground_state": {"method": "r²SCAN", "program": "dft", "energy_above_hull_meV_per_atom": 16, "magnetic_order": "ferromagnetic", "kind_of_order_is_decided_in_this_method": false}, "notes_on_the_results": {"notes": ["Every transition is moved up by 2.20 eV, which makes the least direct gap 2.97 eV, as in HSE06. That is also its band gap, to within 0.02 eV.", "The transition across r²SCAN's least direct gap is weak: its Kane energy 2|p|²/m is 0.01 eV, as a mean over polarisations (0.02 across c and 0.00 along c). No transition at that point up to 3.0 eV higher has a mean Kane energy of 1 eV.", "Some polarisation reaches 1 per μm at 2.97 eV, and at 3.08 eV all of them do, a spread of 0.11 eV. By axis, it is first reached at 2.97 eV across c and 3.08 eV along c.", "Up to 10 eV, the mean ε₂, smoothed by 0.1 eV, has peaks of 1.3 at 3.4 eV, 4.8 at 5.6 eV, 4.9 at 6.4 eV and 4.5 at 8.0 eV.", "Sunlight (AM1.5G) offers 2.1 mA/cm² above the band gap of 2.95 eV, of which a film 500 nm thick on a mirror, with no reflection at its front, absorbs 1.9. With only the radiative loss of a perfect absorber with that gap, a film's efficiency would be 4.7%. That is as uncertain as the absorption near the edge.", "The shift exceeds the gap that it corrects, so the strength of the absorption near the edge is uncertain. Where that absorption is strong, the index is uncertain too, even at long wavelengths. In a magnet one shift for all transitions is crude, and those within an ion's own shell, which colour many such crystals, are missing. Its magnetic order, with its orbitals, has less symmetry than the given structure, and so adds to any difference between polarisations. Domains, or warmth, would average that part out. If p, d or f levels of I form a band edge, spin–orbit coupling mixes them, which can brighten a weak or forbidden transition, though not one that parity forbids, and can shrink the spread between polarisations.", "The order of its spins splits polarisations that the given structure makes alike, so the spread of the onsets is unsure, and the birefringence may owe something to that order.", "The remaining notes are on the crystal's structure and ground state.", "The magnetic order is undecided, since the lowest states are too close to rank with confidence.", "The gap depends on the order: in r²SCAN and on the same k-points, another state, with opposed spins and no net moment, has a gap that is 0.12 eV wider.", "A distortion to a lower symmetry strains the crystal by up to 0.6% and shifts atoms by up to 0.06 Å, which is averaged out in the structure that is given.", "Without a U, the gap in r²SCAN of a compound with moments on an open d shell can be several times too narrow."]}, "run_times": {"this_property": ["HSE06 single point with band energies (18 atoms, 36 k-points, bands at 7 k-points, spin-polarised): 2.1 min on 16 vCPUs (Intel Xeon).", "r²SCAN single point with independent-particle optics (18 atoms, 192 k-points, 140 bands, k·p interpolation between the k-points, spin-polarised): 63 s on 16 vCPUs (AMD EPYC).", "r²SCAN single point with independent-particle optics (18 atoms, 192 k-points, 1 k-point for the optics, 33 empty bands, spin-polarised): 2.7 min on 16 vCPUs (Intel Xeon).", "Together these used 93 vCPU-minutes."]}}